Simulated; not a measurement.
{"formula": "C14H8CuF4O5", "space_group": "P-1", "property": "relaxed structure and formation energy", "method": {"name": "r²SCAN+rVV10", "program": "dft", "known_error": "On molecular and organic crystals with hydrogen in our tests, none with a Hubbard U, it put 14 formation energies 0.1 eV per atom below their measured enthalpies, and made volumes 5% too small, on average. Its competing phases and elements may have used any of our builds. Put on one zero, their energies agreed within 0.13 meV per atom in nine of ten, but about one magnetic run in fifty ended in another state."}, "notes": ["The hull is built from a list of measured and predicted phases of these elements, in the same method. Most of those were relaxed by a learned potential and then loosely by DFT, which in a few left the potential's cell as it was.", "In our tests the cohesive energies of 22 transition metals missed by 0.4 eV per atom on average, and a compound carries its elements' errors in proportion.", "The formation energy leaves out zero-point energy, which matters with so much hydrogen.", "The cohesive energy is relative to free atoms, and not to free molecules.", "An organic compound can lie far above the hull and still keep, since its bonds change only over high barriers.", "The groups are judged by their atoms' distances, and leave out bonds to metals.", "A label such as H1 counts that element's sites, in the structure's order.", "The formation energy is relative to fcc Cu, H₂ molecules, graphite, O₂ molecules and F₂ molecules.", "Our list of phases has no other structure of this formula, so none was compared.", "r²SCAN binds monovalent Cu in oxides too weakly against divalent Cu and the metal, by about 0.1 eV for each Cu atom in our test against measurement. So it makes Cu₂O unstable against CuO and Cu, though the real one is stable.", "Without a U, the gap in r²SCAN+rVV10 of a compound with moments on an open d shell can be several times too narrow.", "r²SCAN+rVV10 can choose the wrong magnetic order, or give one to a crystal that really has none."], "caution": "Some of these results are doubtful; see the notes after them.", "structure": {"cell": {"a": 7.239, "b": 9.514, "c": 9.935, "alpha": 84.28, "beta": 83.71, "gamma": 87.06}, "sites": [["Cu", "2i", 0.154, 0.4485, 0.0345], ["H", "2i", 0.1074, 0.9382, 0.6056], ["H", "2i", 0.2025, 0.1704, 0.355], ["H", "2i", 0.3019, 0.4876, 0.3099], ["H", "2i", 0.4467, 0.0761, 0.1859], ["H", "2i", 0.485, 0.301, 0.0315], ["H", "2i", 0.4915, 0.7026, 0.2602], ["H", "2i", 0.4776, 0.1426, 0.5558], ["H", "2i", 0.4856, 0.5803, 0.8808], ["C", "2i", 0.0004, 0.9744, 0.6803], ["C", "2i", 0.0365, 0.0819, 0.7564], ["C", "2i", 0.0645, 0.7326, 0.0827], ["C", "2i", 0.0972, 0.8609, 0.1499], ["C", "2i", 0.1738, 0.0836, 0.2986], ["C", "2i", 0.1587, 0.5686, 0.7634], ["C", "2i", 0.2353, 0.5242, 0.5179], ["C", "2i", 0.2484, 0.6079, 0.6229], ["C", "2i", 0.2695, 0.9225, 0.1345], ["C", "2i", 0.3106, 0.0327, 0.2044], ["C", "2i", 0.3189, 0.5563, 0.3876], ["C", "2i", 0.3547, 0.7262, 0.5917], ["C", "2i", 0.4221, 0.6771, 0.3612], ["C", "2i", 0.4411, 0.7638, 0.4633], ["O", "2i", 0.0126, 0.405, 0.2138], ["O", "2i", 0.0875, 0.2736, 0.9666], ["O", "2i", 0.1937, 0.6376, 0.0844], ["O", "2i", 0.2644, 0.5101, 0.848], ["O", "2i", 0.4183, 0.363, 0.093], ["F", "2i", 0.1394, 0.4058, 0.5472], ["F", "2i", 0.2054, 0.137, 0.7351], ["F", "2i", 0.3728, 0.8073, 0.6932], ["F", "2i", 0.4047, 0.8723, 0.0447]], "relaxed_in": "r²SCAN+rVV10", "before_relaxation": {"source": "a measured one from the Crystallography Open Database", "space_group": "P-1", "cell": {"a": 7.342, "b": 9.836, "c": 10.027, "alpha": 88.67, "beta": 82.88, "gamma": 87.39}, "sites": [["Cu", "2i", 0.1576, 0.4512, 0.0322], ["H", "2i", 0.0975, 0.935, 0.6065], ["H", "2i", 0.1801, 0.1701, 0.3422], ["H", "2i", 0.3026, 0.5056, 0.3222], ["H", "2i", 0.4048, 0.0778, 0.182], ["H", "2i", 0.463, 0.3083, 0.0341], ["H", "2i", 0.4701, 0.7014, 0.2914], ["H", "2i", 0.4971, 0.1627, 0.5262], ["H", "2i", 0.4992, 0.5916, 0.8902], ["C", "2i", 0.0084, 0.9702, 0.6722], ["C", "2i", 0.0397, 0.0849, 0.7417], ["C", "2i", 0.06, 0.7255, 0.0955], ["C", "2i", 0.0903, 0.8556, 0.1621], ["C", "2i", 0.1584, 0.0916, 0.2978], ["C", "2i", 0.1605, 0.5668, 0.771], ["C", "2i", 0.2363, 0.527, 0.5223], ["C", "2i", 0.2498, 0.6056, 0.6336], ["C", "2i", 0.2557, 0.9209, 0.1382], ["C", "2i", 0.2927, 0.0371, 0.2023], ["C", "2i", 0.3156, 0.5602, 0.3947], ["C", "2i", 0.3525, 0.7203, 0.6109], ["C", "2i", 0.4157, 0.6773, 0.3769], ["C", "2i", 0.4357, 0.7591, 0.4855], ["O", "2i", 0.0096, 0.4103, 0.2048], ["O", "2i", 0.0891, 0.2837, 0.9532], ["O", "2i", 0.1872, 0.6346, 0.0954], ["O", "2i", 0.2646, 0.513, 0.8512], ["O", "2i", 0.4142, 0.368, 0.0845], ["F", "2i", 0.1425, 0.4121, 0.5427], ["F", "2i", 0.202, 0.144, 0.712], ["F", "2i", 0.3686, 0.798, 0.7184], ["F", "2i", 0.3873, 0.8687, 0.0441]]}}, "values": {"formation_energy_eV_per_atom": -0.572, "energy_above_hull_meV_per_atom": 263, "cohesive_energy_eV_per_atom": 5.21, "band_gap_eV": 1.65, "gap_is_direct": true, "least_direct_gap_eV": 1.65, "density_g_per_cm3": 1.94, "volume_Å3_per_atom": 10.57, "magnetic_order": "antiferromagnetic", "kind_of_order_is_decided_in_this_method": true, "net_moment_μB_per_formula_unit": 0.0, "covalent_groups_of_non_metals_per_formula_unit": {"C7H3F2O2": 2, "H2O": 1}, "dimensions_of_bonding": 0, "is_polar": false, "nearest_neighbours_Å": {"H–O": 0.97, "H–C": 1.08, "C–O": 1.25, "C–F": 1.34, "C–C": 1.38, "Cu–O": 1.96}, "neighbours": {"Cu": "5 O at 1.96 to 2.16 Å and 1 Cu at 2.53 Å [CuO₅ square pyramid]", "H1, H2, H3, H4, H6 and H7": "1 C at 1.08 Å", "H5": "1 O at 0.97 Å, facing 1 F at 1.98 Å (O–H···F 161°)", "H8": "1 O at 0.97 Å, facing 1 O at 1.84 Å (O–H···O 165°)", "C1, C5, C10, C11, C13 and C14": "1 H at 1.08 Å and 2 C at 1.38 to 1.39 Å (C–C–C 118 to 121°)", "C2, C7, C9 and C12": "1 F at 1.34 to 1.35 Å and 2 C at 1.38 to 1.40 Å", "C3 and C6": "2 O at 1.25 to 1.27 Å (126° apart) and 1 C at 1.49 Å", "C4 and C8": "3 C at 1.39 to 1.49 Å", "O1, O2, O3 and O4": "1 C at 1.25 to 1.27 Å and 1 Cu at 1.96 to 1.98 Å (C–O–Cu 119 to 123°)", "O5": "2 H at 0.97 Å (104° apart) and 1 Cu at 2.16 Å", "F1, F2, F3 and F4": "1 C at 1.34 to 1.35 Å"}, "lowest_mixture_of_other_formulas": [{"formula": "(H3O)F", "space_group": "Pnma", "share_of_atoms": 0.417, "formation_energy_eV_per_atom": -1.363, "structure_is_from": "the Materials Project"}, {"formula": "C", "share_of_atoms": 0.401}, {"formula": "CO2", "space_group": "Pa-3", "share_of_atoms": 0.109, "formation_energy_eV_per_atom": -1.384, "structure_is_from": "the Materials Project"}, {"formula": "CuF2", "space_group": "P2_1/c", "share_of_atoms": 0.062, "formation_energy_eV_per_atom": -1.855, "structure_is_from": "the Materials Project"}, {"formula": "Cu", "share_of_atoms": 0.01}], "energy_above_that_mixture_meV_per_atom": 263}, "measured": ["Measured at 100 K: a = 7.342 Å, b = 9.836 Å, c = 10.027 Å, α = 88.67°, β = 82.88° and γ = 87.39° (Acta Crystallographica E, 2007; COD 2212815). The relaxed volume is 5.8% smaller. In the measured cell, the relaxed fractional coordinates put every atom but H within 0.27 Å of its measured place, and every H within 0.37 Å. A measured place of H is often rough, above all where it was found with X-rays, which hardly see H and put it too near the atom that it is bonded to."], "notes_on_the_results": {"notes": ["DFT reaches this structure both by itself and after a learned potential has taken the relaxation's first steps. No distortion of lower symmetry was looked for, except any that an order of spins or orbitals brings, so the crystal may be unstable against one.", "Some of its opposed spins lie within one molecule or ion, so they may only be paired there, with no long-range order.", "Its volume ends 6% smaller than in the measured structure from which it began. The calculation leaves out thermal and zero-point expansion.", "The strongest bonds, judged by their lengths, form separate Cu₂H₁₆C₂₈O₁₀F₈ groups, and the shortest contact between those is H–O at 1.84 Å. Between atoms other than H it is O–O at 2.79 Å.", "The band gap is direct, at the zone-boundary point k = (0.5, 0, 0). Here k is in the reciprocal axes of the conventional cell."]}, "run_times": {"relaxation_and_ground_state": ["The learned potential PET-MAD, first guess at the structure, which DFT may not use (64 atoms): 38 s on 4 vCPUs (Intel Xeon).", "r²SCAN+rVV10 single point, 23 runs: from 5 s (64 atoms, 8 k-points, light settings) to 37 s (64 atoms, 18 k-points, spin-polarised) on 16 vCPUs, summing to 7.7 min.", "r²SCAN+rVV10 relaxation, 6 runs (64 atoms, spin-polarised): from 41 s (18 k-points, 2 steps) to 3.3 min (18 k-points, 14 steps) on 16 vCPUs, summing to 11 min.", "r²SCAN+rVV10 single point with band energies, 2 runs (64 atoms, 60 k-points, spin-polarised): 4.9 min (bands at 54 k-points) and 6.7 min (bands at 96 k-points) on 16 vCPUs (Intel Xeon).", "Together these used 8.0 vCPU-hours."]}}